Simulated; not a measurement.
{"formula": "Bi12RuO20", "space_group": "I23", "property": "Mössbauer parameters", "of": {"nucleus": "99Ru"}, "method": {"name": "r²SCAN", "program": "dft", "known_error": "In our tests its isomer shifts missed 11 measured ones by 0.06 mm/s on average, of a range of 1.9."}, "notes": ["The parameters are for atoms at rest. Velocities are for the γ ray of 89.4 keV.", "The isomer shift is against Ru metal, from the density at the nucleus by a straight line that is fitted to the measured shifts of 11 sites. Four of those are complex ions, which we calculated in salts of our own choice.", "The values leave out spin–orbit coupling.", "The remaining notes are on the crystal's structure and ground state.", "The gap in r²SCAN is typically 20 to 30% too narrow, by our tests.", "With spin–orbit coupling a gap in r²SCAN is usually too narrow, so it needn't be nearer the real one than the gap without."], "caution": "The crystal's structure or ground state is in some doubt; see the notes after the results.", "structure": {"cell": {"a": 10.234}, "sites": [["Bi", "24f", 0.0166, 0.176, 0.3199], ["Ru", "2a", 0, 0, 0], ["O", "8c", 0.192, 0.192, 0.192], ["O", "8c", 0.3938, 0.3938, 0.3938], ["O", "24f", 0.0117, 0.3663, 0.7458]], "relaxed_in": "r²SCAN", "starting_structure": "a calculated one from the Materials Project"}, "values": {"sites": {"Ru": {"isomer_shift_mm_per_s": -0.21, "quadrupole_coupling_mm_per_s": 0}}}, "ground_state": {"method": "r²SCAN", "program": "dft", "energy_above_hull_meV_per_atom": 41, "magnetic_order": "none"}, "notes_on_the_results": {"notes": ["By Löwdin's projections, Ru's d orbitals hold 6.35 electrons. These counts move charge from anions to cations, so they compare only between sites with like neighbours, and to about 0.03 electron.", "The remaining notes are on the crystal's structure and ground state.", "One compound that might be among its lowest competing phases, Bi₁₅Ru₁₆O₅₅ (from the Materials Project, space group Cm, with 172 atoms in its primitive cell), went uncalculated, so the energy above the hull may be too low.", "The ground state's band edges weren't searched for again with spin–orbit coupling, so its gap with that may be too wide."]}, "run_times": {"this_property": ["r²SCAN single point with electric field gradients (33 atoms, 5×5×5 k-mesh): 19 s on 16 vCPUs (AMD EPYC).", "r²SCAN single point (33 atoms, 5×5×5 k-mesh): 22 s on 16 vCPUs (AMD EPYC).", "Together these used 11 vCPU-minutes."]}}